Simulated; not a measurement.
{"formula": "Ba3SrMg4F16", "space_group": "Cm", "property": "Seebeck coefficient against doping and temperature", "of": {"carriers": "holes"}, "method": {"name": "Boltzmann equation at a constant relaxation time, on HSE06's bands with spin–orbit coupling, as our own script fitted them to its levels and r²SCAN's", "program": "The DFT code and BoltzTraP2 26.3.1", "known_error": "In our only tests with gaps over 1 eV in r²SCAN, on three oxides and TiCoSb, whose gaps reach 2.2 eV, it fell short of all 14 measured coefficients, typically by a third. Our checks add no k-points between the lines that a note describes, so a value can occasionally be off by several times what they show, above all where many bands cross near an edge, as in a supercell."}, "notes": ["Each mass is that of one parabolic band with as many holes and the same conductivity or Seebeck coefficient.", "While one sign of carrier conducts, the coefficient depends on how the relaxation time changes with energy, and not on its length. The second set of values has scattering in proportion to the density of states, which in doped crystals missed measurements by more, nearly always falling short, and sometimes had the wrong sign.", "Doping only moves the Fermi level in the static crystal's bands, which is crude at 10²¹ per cm³. Phonon drag and polarons are left out, and whether the crystal can be so doped or so heated isn't calculated.", "The remaining notes are on the crystal's structure and ground state.", "The gap of a halide in r²SCAN is typically 25 to 35% too narrow, by our tests."], "caution": "Some of these results are doubtful; see the notes after them.", "structure": {"cell": {"a": 18.437, "b": 4.078, "c": 11.54, "beta": 128.23}, "sites": [["Ba", "2a", 0, 0, 0], ["Ba", "2a", 0.0045, 0, 0.5017], ["Ba", "2a", 0.2978, 0, 0.0508], ["Sr", "2a", 0.3107, 0, 0.5657], ["Mg", "2a", 0.5651, 0, 0.7959], ["Mg", "2a", 0.5645, 0, 0.2948], ["Mg", "2a", 0.7357, 0, 0.2246], ["Mg", "2a", 0.7368, 0, 0.7118], ["F", "2a", 0.0662, 0, 0.2939], ["F", "2a", 0.0724, 0, 0.7984], ["F", "2a", 0.2303, 0, 0.212], ["F", "2a", 0.2334, 0, 0.6995], ["F", "2a", 0.4524, 0, 0.5863], ["F", "2a", 0.4513, 0, 0.0855], ["F", "2a", 0.4791, 0, 0.8396], ["F", "2a", 0.482, 0, 0.3459], ["F", "2a", 0.6193, 0, 0.1908], ["F", "2a", 0.6258, 0, 0.6991], ["F", "2a", 0.6745, 0, 0.0031], ["F", "2a", 0.676, 0, 0.4977], ["F", "2a", 0.8095, 0, 0.4383], ["F", "2a", 0.8153, 0, 0.9257], ["F", "2a", 0.846, 0, 0.2355], ["F", "2a", 0.8474, 0, 0.7217]], "relaxed_in": "r²SCAN", "starting_structure": "a calculated one from the Materials Project"}, "values": {"net_doping_per_cm3": [1e+18, 1e+19, 1e+20, 1e+21], "seebeck_coefficient_microvolt_per_K": {"300 K": [720, 521, 322, 119], "600 K": [794, 596, 398, 204], "900 K": [854, 656, 457, 263]}, "seebeck_coefficient_with_scattering_by_density_of_states_microvolt_per_K": {"300 K": [720, 521, 320, 101], "600 K": [757, 558, 359, 156], "900 K": [800, 601, 403, 203]}, "seebeck_coefficient_by_axis_microvolt_per_K": {"best conducting": {"300 K": [715, 516, 316, 110], "600 K": [782, 584, 386, 191], "900 K": [840, 642, 444, 249]}, "second": {"300 K": [733, 535, 336, 136], "600 K": [812, 613, 415, 222], "900 K": [871, 672, 474, 280]}, "third": {"300 K": [null, null, null, 343], "600 K": [928, 729, 530, 324], "900 K": [943, 744, 546, 345]}}, "conductivity_over_relaxation_time_1e18_per_ohm_m_s": {"300 K": [0.0027, 0.027, 0.27, 2.3], "600 K": [0.0015, 0.015, 0.15, 1.3], "900 K": [0.00097, 0.0097, 0.097, 0.9]}, "conductivity_over_relaxation_time_by_axis_1e18_per_ohm_m_s": {"best conducting": {"300 K": [0.0069, 0.069, 0.68, 5.7], "600 K": [0.0037, 0.037, 0.36, 3.1], "900 K": [0.0022, 0.022, 0.22, 2.0]}, "second": {"300 K": [0.001, 0.01, 0.1, 0.93], "600 K": [0.00067, 0.0067, 0.066, 0.61], "900 K": [0.00046, 0.0046, 0.046, 0.43]}, "third": {"300 K": [null, null, null, 0.15], "600 K": [0.00023, 0.0023, 0.023, 0.25], "900 K": [0.00025, 0.0025, 0.025, 0.25]}}, "fermi_level_below_the_valence_band_top_eV": {"300 K": [-0.18, -0.12, -0.06, 0.02], "600 K": [-0.4, -0.28, -0.16, -0.03], "900 K": [-0.65, -0.47, -0.29, -0.11]}, "conductivity_mass_in_electron_masses": {"300 K": [10, 10, 11, 12], "600 K": [18, 18, 19, 21], "900 K": [29, 29, 29, 31]}, "seebeck_mass_in_electron_masses": {"300 K": [5.8, 5.8, 5.6, 4.4], "600 K": [5.1, 5.1, 5.1, 5.0], "900 K": [5.4, 5.4, 5.4, 5.4]}, "highest_power_factor_over_relaxation_time_1e10_W_per_m_K2_s": {"300 K": 4.1, "600 K": 5.6, "900 K": 6.2}, "doping_at_that_power_factor_per_cm3": {"300 K": 4e+20, "600 K": 1e+21, "900 K": 1e+21}, "seebeck_coefficient_at_that_power_factor_microvolt_per_K": {"300 K": 190, "600 K": 204, "900 K": 263}, "gap_of_these_bands_eV": 9.12}, "ground_state": {"method": "r²SCAN", "program": "dft", "energy_above_hull_meV_per_atom": 14, "magnetic_order": "none"}, "notes_on_the_results": {"notes": ["The holes are so heavy that they may hop rather than move in bands, which the calculation assumes.", "The bands are r²SCAN's, corrected by a fit to HSE06's own levels at 37 k-points. Near the edges the fit misses a point that is left out of it by about 1 meV, on average.", "The bands have a gap of 9.12 eV, against a gap of 7.80 eV in r²SCAN with spin–orbit coupling.", "Within 0.3 eV of their top, the valence bands have maxima at the zone-boundary point k = (0.5, 0.5, 0) (one valley), at the zone-boundary point k = (0.5, 0.5, 0) (one valley, 0.09 eV lower), at Γ (one valley, 0.09 eV lower), at Γ (one valley, 0.11 eV lower) and further off at other points. Here k is in the reciprocal axes of the conventional cell. Valleys with a barrier of under 15 meV between them count as one. Where two bands cross, the interpolation can make the crossing look like a valley.", "The sums count the calculated bands' states within 1.2 eV of the band edges, with BoltzTraP2's limit on the Fermi function's argument (fd._FD_XMAX) set to 60. For the second set, our script finds the mean squared velocity at each energy in bins of 0.005 meV, on up to eight randomly shifted k-meshes.", "BoltzTraP2 interpolated the bands from 422 k-points that symmetry leaves distinct, and misses further points near the edges by about 1 meV. The crystal's lattice planes lie up to 9.1 Å apart, so each k-point near a band edge was put on a line of 12 across the zone, at right angles to those planes. As a check, the sums were repeated with lines of half as many, and with a Fourier series that is smoother from one line to the next, each time with other random shifts. That changes the given tables of Seebeck coefficients and conductivities by 3% or less, with a coefficient's size taken as at least 86 μV/K and at most 500. The values along an axis are null wherever it conducts under 2% as well as the best, since the fit's errors of a few meV can exceed the bands' own dispersion along it.", "The values without an axis are for grains of all orientations side by side. In so low a symmetry the axes are the conductivity's principal ones, which are found anew at each doping and temperature. It can conduct under 5% as well along the third as it does at best, so the coefficient there is of little use.", "The highest power factor is sought among the dopings of 10¹⁷ to 10²¹ per cm³ that give the coefficient the carriers' own sign, and leave the Fermi level within 0.5 eV of the gap. At 600 and 900 K it is still rising at one of those limits."]}, "run_times": {"this_property": ["r²SCAN+SOC single point with band energies, 6 runs (24 atoms, 24 k-points): from 15 s (bands at 7 k-points) to 2.2 min (bands at 44 k-points) on 16 vCPUs, summing to 6.0 min.", "Gaussian-process model of a hybrid's correction to the bands, 3 runs: 1 to 2 s each on 4 vCPUs (AMD EPYC), summing to 4 s.", "HSE06+SOC single point with band energies, 4 runs (24 atoms, 16 k-points, light settings): from 92 s (bands at 9 k-points) to 3.4 min (bands at 6 k-points) on 32 vCPUs, summing to 9.8 min.", "r²SCAN+SOC single point with band energies, 4 runs (24 atoms, 24 k-points, bands at 77 k-points): 3.8 to 4.4 min each on 16 vCPUs (Intel Xeon), summing to 17 min.", "BoltzTraP2, band interpolation and Boltzmann transport, 3 runs (24 atoms, 58 bands): from 55 s to 99 s (both of those: 422 irreducible k-points) on 4 vCPUs (AMD EPYC), summing to 3.6 min.", "BoltzTraP2, band interpolation and search for valleys (24 atoms, 58 bands, 120 irreducible k-points): 6 s on 4 vCPUs (AMD EPYC).", "Together these used 11 vCPU-hours."]}}